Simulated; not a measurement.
{"formula": "TiCr2P3", "space_group": "Pm", "property": "relaxed structure and formation energy", "method": {"name": "r²SCAN", "program": "dft", "known_error": "On magnetic metals in our tests, it missed measured formation enthalpies by 0.08 eV per atom and volumes by 2% on average. Its competing phases and elements may have used any of our builds. Put on one zero, their energies agreed within 0.13 meV per atom in nine of ten, but about one magnetic run in fifty ended in another state."}, "notes": ["A learned potential took the relaxation's first steps, and DFT finished it. No distortion of lower symmetry was looked for, except any that an order of spins or orbitals brings, so the crystal may be unstable against one.", "The hull is built from a list of measured and predicted phases of these elements, in the same method. Most of those were relaxed by a learned potential and then loosely by DFT, which in a few left the potential's cell as it was.", "In our tests the cohesive energies of 22 transition metals missed by 0.4 eV per atom on average, and a compound carries its elements' errors in proportion.", "The states at the Fermi level are averaged over about 0.1 eV.", "A label such as Ti1 counts that element's sites, in the structure's order.", "r²SCAN puts the magnetic metals Cr, Fe and Co too low in energy beside many of their compounds, so one that has been made can seem unstable, most of all where that element is among its competing phases. In our tests, the formation energies of CoSb, Co₂P, Zr₂Co, HfCo₂, FeGe, FeSi and Cr₃Si lay about 0.1 to 0.2 eV per atom above measured ones, but those of Pt's alloys with Cr or Fe (CrPt₃, FePt, FePt₃ and Fe₃Pt) lay about as far below.", "r²SCAN can give a metal moments that are too large, or that the real one lacks, and can choose the wrong order.", "r²SCAN's large moments on Cr made several metals' volumes over 5% too large in our tests."], "caution": "Some of these results are doubtful; see the notes after them.", "values": {"formation_energy_eV_per_atom": -0.782, "energy_above_hull_meV_per_atom": 37, "cohesive_energy_eV_per_atom": 4.42, "band_gap_eV": 0.0, "states_at_fermi_level_per_eV_per_atom": 0.49, "unenhanced_sommerfeld_coefficient_mJ_per_K2_per_mol_of_atoms": 1.14, "density_g_per_cm3": 4.53, "volume_Å3_per_atom": 14.94, "magnetic_order": "antiferromagnetic", "kind_of_order_is_decided_in_this_method": true, "net_moment_μB_per_formula_unit": 0.0, "dimensions_of_bonding": 3, "is_polar": false, "nearest_neighbours_Å": {"Cr–P": 2.37, "Ti–P": 2.47}, "neighbours": {"Ti1 and Ti2": "6 P at 2.47 to 2.53 Å and 2 Cr at 2.87 to 2.89 Å [TiP₆ octahedron, angles 87 to 95°]", "Ti3": "6 P at 2.47 to 2.50 Å and 2 Ti at 2.86 and 2.90 Å [TiP₆ octahedron]", "Ti4": "6 P (2 at 2.50, 2 at 2.51 and 2 at 2.53 Å) and 2 Ti at 2.86 and 2.90 Å [TiP₆ octahedron]", "Cr1 and Cr2": "6 P at 2.41 to 2.49 Å and 2 Ti at 2.87 to 2.89 Å [CrP₆ octahedron, angles 85 to 95°]", "Cr3 and Cr5": "6 P at 2.45 to 2.50 Å and 2 Cr at 2.84 to 2.93 Å [CrP₆ octahedron, angles 86 to 97°]", "Cr4, Cr6, Cr7 and Cr8": "6 P at 2.37 to 2.47 Å and 2 Cr at 2.83 to 2.93 Å [CrP₆ octahedron, angles 86 to 96°]", "P1, P6, P9, P10 and P11": "4 Cr at 2.42 to 2.48 Å and 2 Ti at 2.49 to 2.53 Å", "P2": "5 Cr (1 at 2.42 and 4 at 2.43 Å) and 1 Ti at 2.52 Å", "P3 and P4": "5 Cr at 2.45 to 2.50 Å and 1 Ti at 2.47 to 2.49 Å", "P5": "5 Cr (1 at 2.42, 2 at 2.46 and 2 at 2.47 Å) and 1 Ti at 2.51 Å", "P7 and P12": "2 Cr at 2.37 to 2.48 Å and 4 Ti at 2.47 to 2.51 Å", "P8": "4 Cr (2 at 2.41, 1 at 2.43 and 1 at 2.45 Å) and 2 Ti at 2.49 Å"}, "lowest_mixture_of_other_formulas": [{"formula": "CrP", "space_group": "Pnma", "share_of_atoms": 0.667, "formation_energy_eV_per_atom": -0.571, "structure_is_from": "the Materials Project"}, {"formula": "TiP", "space_group": "P6_3/mmc", "share_of_atoms": 0.333, "formation_energy_eV_per_atom": -1.314, "structure_is_from": "the Materials Project"}], "energy_above_that_mixture_meV_per_atom": 37}, "structure": {"cell": {"a": 5.759, "b": 3.502, "c": 17.777, "beta": 90.08}, "sites": [["Ti", "1a", 0, 0, 0], ["Ti", "1a", -0.0049, 0, 0.3358], ["Ti", "1a", 0, 0, 0.6678], ["Ti", "1a", 0.4973, 0, 0.6669], ["Cr", "1a", 0.4946, 0, 0.3268], ["Cr", "1a", 0.4977, 0, 1.0062], ["Cr", "1b", -0.0033, 0.5, 0.4951], ["Cr", "1b", 0.0033, 0.5, 0.166], ["Cr", "1b", -0.006, 0.5, 0.8393], ["Cr", "1b", 0.5032, 0.5, 0.5047], ["Cr", "1b", 0.4948, 0.5, 0.1684], ["Cr", "1b", 0.502, 0.5, 0.8308], ["P", "1a", 0.2445, 0, 0.7834], ["P", "1a", 0.2507, 0, 0.1161], ["P", "1a", 0.2646, 0, 0.4454], ["P", "1a", 0.736, 0, 0.8907], ["P", "1a", 0.7504, 0, 0.2189], ["P", "1a", 0.754, 0, 0.5518], ["P", "1b", 0.2438, 0.5, 0.6084], ["P", "1b", 0.2476, 0.5, 0.2788], ["P", "1b", 0.2688, 0.5, 0.9463], ["P", "1b", 0.7257, 0.5, 0.3885], ["P", "1b", 0.746, 0.5, 0.058], ["P", "1b", 0.7514, 0.5, 0.724]], "relaxed_in": "r²SCAN", "before_relaxation": {"source": "a calculated one from the Materials Project", "space_group": "Pm", "cell": {"a": 5.523, "b": 3.123, "c": 18.358, "beta": 90.22}, "sites": [["Ti", "1a", 0, 0, 0], ["Ti", "1a", 0.0004, 0, 0.3309], ["Ti", "1a", 0.0041, 0, 0.667], ["Ti", "1a", 0.5042, 0, 0.6277], ["Cr", "1a", 0.5107, 0, 0.2935], ["Cr", "1a", 0.5116, 0, 0.9636], ["Cr", "1b", 0.0145, 0.5, 0.4563], ["Cr", "1b", 0.0164, 0.5, 0.1277], ["Cr", "1b", 0.0199, 0.5, 0.8004], ["Cr", "1b", 0.5162, 0.5, 0.4971], ["Cr", "1b", 0.5182, 0.5, 0.1664], ["Cr", "1b", 0.518, 0.5, 0.8359], ["P", "1a", 0.3107, 0, 0.76], ["P", "1a", 0.3196, 0, 0.0893], ["P", "1a", 0.3229, 0, 0.4196], ["P", "1a", 0.8039, 0, 0.8729], ["P", "1a", 0.8074, 0, 0.2035], ["P", "1a", 0.816, 0, 0.5347], ["P", "1b", 0.1954, 0.5, 0.5765], ["P", "1b", 0.2192, 0.5, 0.2501], ["P", "1b", 0.2216, 0.5, 0.9202], ["P", "1b", 0.681, 0.5, 0.378], ["P", "1b", 0.684, 0.5, 0.0474], ["P", "1b", 0.7006, 0.5, 0.7178]]}}, "notes_on_the_results": {"notes": ["The crystal's relaxation moved far from the starting structure.", "The crystal's structure is within 0.1 Å of space group P2/m.", "Through their 6 P, Ti1 and Ti2 each share faces with 2 Cr, edges with 2 Ti and 4 Cr, and corners with 12 Cr. Through their 6 P, Ti3 and Ti4 each share faces with 2 Ti, edges with 2 Ti and 4 Cr, and corners with 4 Ti (Ti–P–Ti 130 to 132°) and 8 Cr. Through its 6 P, each Cr shares faces with 0 to 2 Ti and 0 to 2 Cr, edges with 0 to 4 Ti and 2 to 6 Cr, and corners with 0 to 8 Ti and 4 to 12 Cr (Cr–P–Cr 129 to 136°).", "The formation energy is relative to ω-Ti (lower in r²SCAN than its usual form), antiferromagnetic bcc Cr and black P (measured enthalpies usually start from red P or else from white P, which lies higher).", "No other structure of this formula was found to lie lower."]}, "run_times": {"relaxation_and_ground_state": ["The learned potential PET-OMat, first guess at the structure, which DFT may not use (24 atoms): 9 s on 4 vCPUs (AMD EPYC).", "r²SCAN single point (24 atoms, 30 k-points, spin-polarised): 9.8 min on 4 vCPUs (AMD EPYC).", "r²SCAN single point, 2 runs (24 atoms, spin-polarised, light settings): 6.5 min (154 k-points) and 7.1 min (168 k-points) on 16 vCPUs (AMD EPYC).", "r²SCAN relaxation, 8 runs: from 34 s (24 atoms, 126 k-points, 7 steps) to 4.2 min (48 atoms, 60 k-points, spin-polarised, 4 steps) on 16 vCPUs, summing to 16 min.", "r²SCAN single point, 75 runs: from 8 s (24 atoms, 144 k-points, light settings) to 4.3 min (48 atoms, 84 k-points, spin-polarised, light settings) on 16 vCPUs, summing to 45 min.", "r²SCAN single point with band energies (48 atoms, 120 k-points, bands at 109 k-points, spin-polarised): 3.3 min on 16 vCPUs (AMD EPYC).", "Together these used 22 vCPU-hours."]}}